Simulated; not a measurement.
{"formula": "ZnN4H8Cl2", "space_group": "C2/m", "property": "lattice thermal conductivity", "of": {"temperature_K": 600}, "method": {"name": "the phonons' Boltzmann equation with three-phonon, four-phonon and isotope scattering, and wave-like tunnelling between branches, on forces from r²SCAN+rVV10", "program": "The DFT code, phono3py 4.13 and FourPhonon 1.3, with our own scripts for the force constants", "known_error": "In our tests near 300 K, some in PBEsol, crystals that were too anharmonic for this method or had imaginary modes came out at 0.3 to 4 times the measured value."}, "notes": ["Wavevectors q are in the reciprocal axes of the conventional cell.", "The remaining notes are on the crystal's structure and ground state.", "The gap in r²SCAN+rVV10 is typically 20 to 30% too narrow, by our tests."], "caution": "Some of these results are doubtful; see the notes after them.", "values": {"conductivity_W_per_m_K": null}, "structure": {"cell": {"a": 8.854, "b": 7.881, "c": 4.111, "beta": 106.53}, "sites": [["Zn", "2a", 0, 0, 0], ["N", "8j", 0.0509, 0.1901, 0.3911], ["H", "8j", 0.0525, 0.3086, 0.2909], ["H", "8j", 0.161, 0.1644, 0.5457], ["Cl", "4i", 0.2913, 0, 0.0316]], "relaxed_in": "r²SCAN+rVV10", "starting_structure": "a measured one from the Crystallography Open Database"}, "ground_state": {"method": "r²SCAN+rVV10", "program": "dft", "energy_above_hull_meV_per_atom": 150, "magnetic_order": "none"}, "notes_on_the_results": {"notes": ["The conductivity isn't settled, since at 600 K the calculated widths of its phonons are on average 41.4% of their frequencies, counting none as over 100%, and we trust this perturbation theory only up to 8%. Without four-phonon scattering, whose calculated rates are unsure once they are so high, the mean width would be 9.8%. The fitted force constants give no imaginary phonon.", "Much of the heat would pass by tunnelling between modes, which this method overestimates in a crystal of weakly bound layers, chains or molecules. The solution itself came to 2.04 W/(m K), as a mean over directions. That and the figures below may be far off, and count as no values. In our tests, crystals that were too anharmonic mostly came out at 0.4 to 0.9 times their measured conductivities, but CuI at 4 times. The force constants were fitted to the forces in 92 randomly displaced supercells, with Born charges found by perturbation theory with r²SCAN.", "By direction, the solution came to 2.09 W/(m K) along a, 2.03 along b and 1.68 along c, and its principal values are 1.45, 2.03 and 2.63. The lowest lies 26° from c. The lowest isn't settled, since much of it is tunnelling between modes, which this method overestimates across weakly bound layers or chains. The middle principal value, 2.03, may be too high, since 85% of it is tunnelling between modes, which this method overestimates across weakly bound chains or molecules.", "The heat capacity is 2.86 MJ/(m³ K). In displacements as large as classical thermal motion's, the cubic forces are 21% of the harmonic ones. The strongest bonds set that figure, which says little of a loosely held atom. Over all the modes, most of which carry little heat, the phonons' widths are on average 41.4% of their frequencies, and would be 9.8% without four-phonon scattering. Four-phonon collisions make 40% of the scattering of those that carry the heat.", "Half of the heat is carried by phonons below 52 cm⁻¹, and nine tenths below 172, in a spectrum that reaches 3461 and whose widest gap runs from 1673 to 3362. Half is carried by free paths of over 6.2 nm, in modes that hold 0.38% of the heat capacity. Half is carried by phonons that are faster than 2.8 km/s, and half by those that live longer than 1.7 ps. These medians follow whichever modes still carry the heat, so more scattering can raise them.", "By frequency, 49% of the heat is carried below 50 cm⁻¹, and from there, in steps of 25 cm⁻¹, the shares are 33, 2, 2, 2, 1, 2, 2 and 2%, with 4% above 250. By branch, counted from the lowest at each wavevector, the first 6 carry 19, 34, 31, 1, 1 and 1%, and the other 39 together 12%.", "These are the 8 modes with the largest shares of the heat on this mesh of 550 wavevectors, each with its number of equivalent wavevectors, its frequency, speed and lifetime, and their joint share: branch 3 at q = (1/5, 0, −1/11), ×2, 52 cm⁻¹, 5.5 km/s, 3.7 ps, 5.5%; branch 3 at q = (0, 1/5, 0), ×2, 37 cm⁻¹, 4.1 km/s, 5.3 ps, 5.0%; branch 2 at q = (0, 1/5, 1/11), ×4, 36 cm⁻¹, 3.0 km/s, 5.2 ps, 4.2%; branch 3 at q = (0, 0, 1/11), ×2, 45 cm⁻¹, 5.7 km/s, 2.5 ps, 4.0%; branch 3 at q = (1/5, 1/5, −1/11), ×4, 57 cm⁻¹, 4.5 km/s, 1.9 ps, 3.3%; branch 3 at q = (1/5, 0, 0), ×2, 36 cm⁻¹, 4.4 km/s, 3.1 ps, 3.0%; branch 3 at q = (0, 1/5, 1/11), ×4, 52 cm⁻¹, 4.5 km/s, 1.6 ps, 2.9%; branch 3 at q = (1/5, 1/5, 0), ×4, 52 cm⁻¹, 4.0 km/s, 1.7 ps, 2.6%. The modes nearest Γ also stand for the longer waves that the mesh misses, so their shares, and those of the lowest frequencies, depend on the mesh. The four-phonon rates are sampled at random, so the lifetime and share of a mode that is scattered mostly that way can be far off.", "It would be 22% higher without four-phonon scattering, the same with one isotope of each element, and the same by relaxation times. Tunnelling between modes gives 81% of it, or 1.7 W/(m K), which is left out of the shares of the heat above. Our own correction for the longest sound waves, which phono3py's mesh samples poorly, gives 4% of the conductivity. In grains of 100 nm, whose walls scatter every phonon, it is 2.00 W/(m K), or 98% as much. That includes 1.7 W/(m K) of tunnelling, which was calculated again with the walls' scattering added to the modes' widths. Of the heat in those grains, tunnelling aside, half is carried below 52 cm⁻¹ and nine tenths below 187, and the lowest three branches carry 83%. Tunnelling isn't calculated again for the mean values without four-phonon scattering and with one isotope of each element, but is held at 1.7 W/(m K).", "By the fitted force constants, the lowest optical mode at Γ is 90 cm⁻¹, with 58% of its kinetic energy on Cl, 32% on N and 10% on H; and the lowest mode of the waves that double the cell, at q = (1/2, 1/2, 0), is 43 cm⁻¹, with 45% of its kinetic energy on Zn, 26% on N and 25% on Cl. A mode can be low because its atoms are heavy, so these shares needn't show which atom is held most loosely.", "At 600 K its phonons are strongly damped. Heat then also shifts their frequencies, which is left out, and can change the value by a third or more. The widths and the four-phonon share may be too high, and the conductivity too low, since the crystal has stiff bonds, with phonons up to 3461 cm⁻¹, and where such bonds swing, as in a molecular ion, this method can overstate four-phonon scattering. Hydrogen's zero-point motion is large, and its effect on the force constants is left out. In our test, r²SCAN gave LiH 1.5 times its measured conductivity, and NaH 3 times a pressed pellet's.", "A separate calculation of its harmonic spectrum, by frozen waves, found no imaginary mode at its own wavevectors."]}, "run_times": {"this_property": ["Drawing of randomly displaced supercells: 2 s on 4 vCPUs (Intel Xeon).", "r²SCAN+rVV10 single point, 92 runs: from 4 s (45 atoms, 2×2×2 k-mesh) to 54 s (75 atoms, 2×2×2 k-mesh) on 4 vCPUs, summing to 20 min.", "r²SCAN+rVV10 single point, 4 runs: from 5 s to 7 s (both of those: 75 atoms, 4 k-points) on 16 vCPUs (AMD EPYC), summing to 26 s.", "r²SCAN DFPT permittivity and Born charges with their ground state (15 atoms, 75 k-points, further k-points of its own for the field's response): 18 s on 4 vCPUs (Intel Xeon Platinum 8259CL).", "phono3py and FourPhonon, phonon Boltzmann transport with three-phonon scattering and randomly sampled four-phonon processes, after a fit of force constants to given forces (15 atoms, 550 three-phonon q-points): 7.0 min on 16 vCPUs (AMD EPYC).", "Together these used 3.3 vCPU-hours."]}}